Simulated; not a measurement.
{"formula": "HfRhSb", "space_group": "F-43m", "property": "piezoelectric response", "method": {"name": "r²SCAN, from the Berry phases and stresses of strained cells, the Born charges and the vibrations at Γ, at 0 K", "program": "dft", "known_error": "In our tests of r²SCAN on three crystals like wurtzite, d₃₃ was 2 to 20% from the measured one, and a soft crystal's coefficients, or those whose electrons' and atoms' parts largely cancel, can be much further off."}, "notes": ["The coefficients are the independent ones of one domain, in Voigt's notation, with x along a and y in the plane of a and b. e is for a held strain, and d for a free crystal. Both change sign in the inverted crystal.", "The values leave out spin–orbit coupling.", "The remaining notes are on the crystal's structure and ground state.", "The gap in r²SCAN is typically 20 to 30% too narrow, by our tests."], "caution": "The crystal's structure or ground state is in some doubt; see the notes after the results.", "structure": {"cell": {"a": 6.265}, "sites": [["Hf", "4a", 0, 0, 0], ["Rh", "4c", 0.25, 0.25, 0.25], ["Sb", "4b", 0.5, 0.5, 0.5]], "relaxed_in": "r²SCAN", "starting_structure": "a calculated one from the Open Quantum Materials Database"}, "values": {"largest_longitudinal_e_C_per_m2": 0.27, "largest_longitudinal_d_pC_per_N": 1.8, "largest_shear_d_pC_per_N": 3.1, "size_of_hydrostatic_d_pC_per_N": 0.0, "largest_longitudinal_g_mV_m_per_N": 9.7, "largest_thickness_coupling_k2_percent": 0.2, "largest_shear_thickness_coupling_k2_percent": 0.4, "largest_clamped_film_e31f_C_per_m2": 0.26, "largest_harvesting_figure_GPa": 0.37, "e_C_per_m2": {"e14": -0.23}, "d_pC_per_N": {"d14": -3.1}, "elastic_constants_GPa": {"C11": 242, "C12": 112, "C44": 75.2}}, "ground_state": {"method": "r²SCAN", "program": "dft", "energy_above_hull_meV_per_atom": 0, "magnetic_order": "none"}, "notes_on_the_results": {"notes": ["The longitudinal e is largest in size along [111], at −0.27 C/m². Of that, −0.07 comes from the electrons with the atoms held, and −0.20 from the atoms' shifts, to which the vibration at 202 cm⁻¹ (70% Rh and 25% Sb, by kinetic energy) gives −0.57.", "A plate's most nearly longitudinal thickness vibration has a coupling k² of up to 0.2%, with the plate's normal along [111]. Along it, the static permittivity with the cell held is 20.6, and the stiffness against stretching is 256 GPa. A shear thickness vibration's k² is up to 0.4%, with the normal along [110]. Its motion is along (x, y, z) = (0.00, 0.00, 1.00), with an e of 0.23 C/m² in size and a stiffness at zero field of 75.2 GPa. The static permittivity along that normal is 20.6.", "In a film that its substrate holds in the plane, the transverse coefficient e₃₁,f, which is the charge on its faces for a stretch in the plane, is up to 0.26 C/m² in size, with the film's normal along (x, y, z) = (0.47, 0.47, 0.74). With that normal, e₃₁,f is +0.26 C/m² for a stretch along (x, y, z) = (0.71, −0.71, 0.00), against +0.15 for one across that. Of the +0.26, +0.07 comes from the electrons with the atoms held, and +0.19 from the atoms' shifts, to which the vibration at 202 cm⁻¹ (70% Rh and 25% Sb, by kinetic energy) gives +0.55. The harvesting figure e₃₁,f²/ε is up to 0.37 GPa, with the normal along (x, y, z) = (0.47, 0.47, 0.74), where the film's relative permittivity is 20.6.", "In size, the largest longitudinal d is 1.8 pC/N, along [111]. The largest voltage coefficient g of a plate with electrodes on its faces, which is d over the free crystal's permittivity, both along its normal, is 9.7 mV m/N, along [111]. The largest shear coefficient of any cut is 3.1 pC/N in size, with the field along [001], and the shear in the plane normal to the field. The crystal isn't polar, so an equal pressure on all sides gives no polarisation.", "The remaining notes are on the crystal's structure and ground state.", "Learned potentials relaxed some other structures of this formula and put them higher, and DFT didn't calculate them, so one may still be lower."]}, "run_times": {"this_property": ["r²SCAN DFPT Γ-point phonons, permittivity and Born charges with their ground state (3 atoms, 6×6×6 k-mesh, further k-points of its own for the field's response): 11 s on 4 vCPUs (AMD EPYC).", "r²SCAN single point with Berry-phase polarisation, 3 runs (3 atoms, 8×8×8 k-mesh): 4 to 10 s each on 4 vCPUs (AMD EPYC), summing to 22 s.", "Together these used 2.2 vCPU-minutes."]}}